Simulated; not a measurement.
{"series": "One O atom in each repeat of the asymmetric 64° boundary (8 -9 1 12)/(3 2 -5 -18) of Ru (hcp)", "what_changes": "its site, of which the three lowest are chosen and the rest sampled", "about": "These values are gathered from the members' own records, and the series may have further members that aren't given here. A pair of members is compared in the methods that have both. The methods disagree on it if two put it in opposite orders, each by more than any stated margin, and it's otherwise too close to tell if one is within that margin. Signs are counted likewise. A percentage is null where the mean size is within the margin. Agreement between methods doesn't show that they're right.", "quantities": [{"quantity": "the added specific resistance at 300 K, in fΩ m²", "methods_and_checks": ["Plane-wave DFT, of one flat boundary in a small repeat, which r²SCAN relaxed from learned potentials' proposals. Clean, it has about 0.69 fΩ m² in r²SCAN. A resistance is from the Landauer transmission, and leaves out the perfect crystals' ballistic one. We found no usable measurement of what a known amount of an impurity adds to a boundary's resistance. On elemental metals' clean boundaries this method missed its lab check, as in earlier studies, since real polycrystals resisted up to several times as much. These energies haven't been compared with measurements."], "members": [{"member": "number 1 of a learned potential's 159 sites", "r²SCAN": 0.009, "PBEsol": 0.009, "LAK": 0.01}, {"member": "number 2 of a learned potential's 159 sites", "r²SCAN": 0.028, "PBEsol": 0.027, "LAK": 0.03}, {"member": "number 3 of a learned potential's 159 sites", "r²SCAN": 0.011, "PBEsol": 0.01, "LAK": 0.012}, {"member": "number 12 of a learned potential's 159 sites", "note": "The host has changed its form, which the added resistance includes. With the guests taken out again, r²SCAN relaxes it to 0.18 eV a repeat above the clean form, where it has 0.736 fΩ m² against the clean form's 0.692.", "r²SCAN": 0.05, "PBEsol": 0.052, "LAK": 0.048}, {"member": "number 30 of a learned potential's 159 sites", "r²SCAN": 0.026, "PBEsol": 0.026, "LAK": 0.027}, {"member": "number 47 of a learned potential's 159 sites", "r²SCAN": 0.023, "PBEsol": 0.023, "LAK": 0.024}, {"member": "number 64 of a learned potential's 159 sites", "r²SCAN": -0.005, "PBEsol": -0.005, "LAK": -0.006}, {"member": "number 82 of a learned potential's 159 sites", "r²SCAN": 0.025, "PBEsol": 0.024, "LAK": 0.025}, {"member": "number 99 of a learned potential's 159 sites", "r²SCAN": 0.071, "PBEsol": 0.07, "LAK": 0.073}, {"member": "number 116 of a learned potential's 159 sites", "r²SCAN": 0.07, "PBEsol": 0.071, "LAK": 0.07}, {"member": "number 134 of a learned potential's 159 sites", "r²SCAN": 0.068, "PBEsol": 0.068, "LAK": 0.07}, {"member": "number 151 of a learned potential's 159 sites", "r²SCAN": 0.064, "PBEsol": 0.064, "LAK": 0.066}], "agreement": {"margin": 0.01, "all methods": {"on_each_member's_sign": {"agree": 9, "disagree": 0, "too_close_to_tell": 3}, "on_each_pair's_order": {"agree": 53, "disagree": 0, "too_close_to_tell": 13}}, "PBEsol against r²SCAN": {"on_each_member's_sign": {"agree": 9, "disagree": 0, "too_close_to_tell": 3}, "on_each_pair's_order": {"agree": 53, "disagree": 0, "too_close_to_tell": 13}, "mean_difference": -8.33e-05, "mean_absolute_difference_as_percent_of_the_mean_size": 1.6, "mean_absolute_difference_in_changes_between_members_as_percent_of_their_mean_size": 3.0}, "LAK against r²SCAN": {"on_each_member's_sign": {"agree": 10, "disagree": 0, "too_close_to_tell": 2}, "on_each_pair's_order": {"agree": 53, "disagree": 0, "too_close_to_tell": 13}, "mean_difference": 0.00075, "mean_absolute_difference_as_percent_of_the_mean_size": 3.3, "mean_absolute_difference_in_changes_between_members_as_percent_of_their_mean_size": 4.6}}}, {"quantity": "the segregation energy from the bulk, in eV for each guest, which favours the boundary if negative", "methods_and_checks": ["Plane-wave DFT, of one flat boundary in a small repeat, which r²SCAN relaxed from learned potentials' proposals. Clean, it has about 0.69 fΩ m² in r²SCAN. A resistance is from the Landauer transmission, and leaves out the perfect crystals' ballistic one. We found no usable measurement of what a known amount of an impurity adds to a boundary's resistance. On elemental metals' clean boundaries this method missed its lab check, as in earlier studies, since real polycrystals resisted up to several times as much. These energies haven't been compared with measurements."], "members": [{"member": "number 1 of a learned potential's 159 sites", "r²SCAN": -2.79, "PBEsol": -2.87, "RPBE": -2.61}, {"member": "number 2 of a learned potential's 159 sites", "r²SCAN": -2.47, "PBEsol": -2.58, "RPBE": -2.34}, {"member": "number 3 of a learned potential's 159 sites", "r²SCAN": -2.48, "PBEsol": -2.52, "RPBE": -2.31}, {"member": "number 12 of a learned potential's 159 sites", "note": "The host has changed its form, which the added resistance includes. With the guests taken out again, r²SCAN relaxes it to 0.18 eV a repeat above the clean form, where it has 0.736 fΩ m² against the clean form's 0.692.", "r²SCAN": -2.04, "PBEsol": -2.13, "RPBE": -1.93}, {"member": "number 30 of a learned potential's 159 sites", "r²SCAN": -1.85, "PBEsol": -1.93, "RPBE": -1.71}, {"member": "number 47 of a learned potential's 159 sites", "r²SCAN": -1.57, "PBEsol": -1.66, "RPBE": -1.44}, {"member": "number 64 of a learned potential's 159 sites", "r²SCAN": -1.44, "PBEsol": -1.49, "RPBE": -1.33}, {"member": "number 82 of a learned potential's 159 sites", "r²SCAN": -1.1, "PBEsol": -1.13, "RPBE": -1.0}, {"member": "number 99 of a learned potential's 159 sites", "r²SCAN": -0.7, "PBEsol": -0.76, "RPBE": -0.63}, {"member": "number 116 of a learned potential's 159 sites", "r²SCAN": -0.55, "PBEsol": -0.56, "RPBE": -0.51}, {"member": "number 134 of a learned potential's 159 sites", "r²SCAN": -0.29, "PBEsol": -0.29, "RPBE": -0.28}, {"member": "number 151 of a learned potential's 159 sites", "r²SCAN": 0.32, "PBEsol": 0.29, "RPBE": 0.35}], "agreement": {"margin": 0.1, "all methods": {"on_each_member's_sign": {"agree": 12, "disagree": 0}, "on_each_pair's_order": {"agree": 65, "disagree": 0, "too_close_to_tell": 1}}, "PBEsol against r²SCAN": {"on_each_member's_sign": {"agree": 12, "disagree": 0}, "on_each_pair's_order": {"agree": 65, "disagree": 0, "too_close_to_tell": 1}, "mean_difference": -0.0558, "mean_absolute_difference_as_percent_of_the_mean_size": 3.8, "mean_absolute_difference_in_changes_between_members_as_percent_of_their_mean_size": 3.6}, "RPBE against r²SCAN": {"on_each_member's_sign": {"agree": 12, "disagree": 0}, "on_each_pair's_order": {"agree": 65, "disagree": 0, "too_close_to_tell": 1}, "mean_difference": 0.102, "mean_absolute_difference_as_percent_of_the_mean_size": 6.9, "mean_absolute_difference_in_changes_between_members_as_percent_of_their_mean_size": 5.5}}}]}